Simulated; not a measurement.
{"formula": "HfV6Ga6", "space_group": "Immm", "property": "magnetic ordering temperature, exchange couplings and magnons", "method": {"name": "r²SCAN linear response, with a classical Monte Carlo", "program": "The DFT code and UppASD 6.0.2"}, "notes": ["The spins are turned slightly, with all the electrons free to relax, and the energy is mapped on E = −Σ J e·e over pairs of unit vectors, so a positive J favours parallel spins.", "The model leaves out anisotropy, which can hold a collinear order against a small gain.", "The Curie–Weiss temperature is much rougher than an ordering temperature, and can have the wrong sign where couplings compete.", "A coupling's neighbours are the number of such pairs that an atom of its first site has, on average.", "An element's sites are numbered as they come in the structure.", "The values leave out spin–orbit coupling.", "The remaining notes are on the crystal's structure and ground state.", "r²SCAN can give a metal moments that are too large, or that the real one lacks, and can choose the wrong order."], "caution": "Some of these results are doubtful; see the notes after them.", "values": {"curie_temperature_K": null, "mean_field_temperature_K": null, "curie_weiss_temperature_K": -244, "model_keeps_the_order": false, "magnon_bandwidth_meV": null, "mean_spins_with_what_they_induce_μB": {"V1": 1.33, "V2": 0.88}, "chief_couplings": [{"pair": "V1–V2", "distance_Å": 2.56, "neighbours": 4, "spins": "opposed", "J_meV": -42.5}, {"pair": "V1–V2", "distance_Å": 4.45, "neighbours": 4, "spins": "opposed", "J_meV": 2.5}, {"pair": "V2–V2", "distance_Å": 2.58, "neighbours": 2, "spins": "parallel", "J_meV": -29.9}, {"pair": "V2–V2", "distance_Å": 5.12, "neighbours": 8, "spins": "parallel", "J_meV": {"from": -3.1, "to": 6.0}}, {"pair": "V2–V2", "distance_Å": 5.16, "neighbours": 2, "spins": "parallel", "J_meV": 8.4}, {"pair": "V1–V1", "distance_Å": 4.3, "neighbours": 1, "spins": "parallel", "J_meV": 18.5}, {"pair": "V1–V1", "distance_Å": 5.11, "neighbours": 4, "spins": "parallel", "J_meV": 22.9}]}, "structure": {"cell": {"a": 5.156, "b": 8.824, "c": 8.859}, "sites": [["Hf", "2a", 0, 0, 0], ["V", "4j", 0.5, 0, 0.2428], ["V", "8k", 0.25, 0.25, 0.25], ["Ga", "4g", 0, 0.337, 0], ["Ga", "4h", 0, 0.3284, 0.5], ["Ga", "4i", 0, 0, 0.3139]], "relaxed_in": "r²SCAN", "starting_structure": "a calculated one from the Alexandria database"}, "ground_state": {"method": "r²SCAN", "program": "dft", "energy_above_hull_meV_per_atom": 91, "magnetic_order": "ferrimagnetic", "kind_of_order_is_decided_in_this_method": false}, "notes_on_the_results": {"notes": ["In this calculation it is a metal.", "All of one atom's couplings add up to: V1 +253, V2 +54.8 meV. In such a sum each counts as positive where it favours this order. The model fades them out between 12 and 24 Å, and each sum is of the faded ones, though the chief couplings are given whole. In the model, parallel spins lie 101 meV per spin above this order, with the structure held.", "Cooled in UppASD, the model ends in a spiral or canted state, 2.0 meV per spin below this order. That gain is 3.2% of the cooled state's energy. In that state the V1–V2 pairs at 2.56 Å that are opposed in this order have a mean cosine of −0.75, and the V2–V2 pairs at 2.58 Å that are parallel in this order have a mean cosine of +0.14.", "In a classical Monte Carlo (UppASD) the cooled state orders at 301 K, against 632 K in mean field. Since that state isn't the collinear order that was calculated, neither of its temperatures is given as a value. Couplings from small turns may not hold so far from the calculated order, so they suggest only that turning some spins would lower it. In one direction its order has next to no stiffness, since its layers or chains are hardly coupled or since couplings cancel, and a lone layer or chain of such spins never quite orders. So the Monte Carlo's figure is only an estimate: the temperature at which the order spreads across the finite sample that was simulated, or across one of its layers. Whether and where the real crystal orders would depend on its anisotropy and on quantum fluctuations, which are left out. In a ferrimagnet the Curie–Weiss temperature describes only the susceptibility far above the transition, and says little about the transition itself.", "The response is on a k-mesh of 600 points, with a smearing of 0.1 eV.", "A metal's distant couplings converge slowly. In our test on 142 metals of up to 16 atoms, by the force theorem, a k-mesh 1.5 times as fine, with the couplings faded out by 36 Å, changed the mean-field temperature by a median 1%. It changed those stiffnesses and magnon speeds that we would give as values by a median 3%, and one in ten by over 14%, and it reversed the order's stability against small turns in 9 of the metals.", "The remaining notes are on the crystal's structure and ground state.", "The magnetic order is undecided, since the lowest states are too close to rank with confidence."]}, "run_times": {"this_property": ["r²SCAN single point (13 atoms, 81 k-points, spin-polarised, light settings): 21 s on 4 vCPUs (Intel Xeon).", "r²SCAN single point with exchange couplings (13 atoms, 600 k-points, spin-polarised): 13 min on 16 vCPUs (Intel Xeon).", "UppASD, classical Heisenberg Monte Carlo temperature scan with the model's ground state (6 spins and 5,214 couplings per cell, supercells of some thousands of spins): 8.3 min on 4 vCPUs (AMD EPYC).", "Together these used 4.0 vCPU-hours."]}}